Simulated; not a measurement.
{"formula": "CaLa", "space_group": "Pmmn", "property": "plasma frequency and Fermi velocity", "method": {"name": "r²SCAN", "program": "The DFT code and BoltzTraP2 26.3.1", "known_error": "In our tests on 28 metals, its plasma frequencies missed the measured ones by 13% in the median and were mostly too high, most of all in the magnets Fe and FeSn, at 1.7 and 2.6 times the measured."}, "notes": ["BoltzTraP2 interpolated the bands from 1324 irreducible k-points. The sums over the Fermi surface are at 300 K, without spin–orbit coupling, averaged over magnetic domains. The plasma frequency is Drude's, unscreened. All electrons are taken to have one mean free path λ, which isn't calculated. Correlations that make electrons heavier are left out.", "These are the figures of the magnetic order that is given, and can change much with that order.", "The remaining notes are on the crystal's structure and ground state.", "r²SCAN can give a metal moments that are too large, or that the real one lacks, and can choose the wrong order."], "caution": "The crystal's structure or ground state is in some doubt; see the notes after the results.", "values": {"plasma_frequency_eV": 1.47, "rms_fermi_velocity_1e5_m_per_s": 2.05, "resistivity_times_mean_free_path_1e-16_ohm_m2": 52.2, "lowest_plasma_frequency_eV": 1.31, "highest_plasma_frequency_eV": 1.71, "resistivity_times_mean_free_path_along_best_axis_1e-16_ohm_m2": 41.3, "resistivity_times_mean_free_path_along_worst_axis_1e-16_ohm_m2": 65.0}, "structure": {"origin_choice": 2, "cell": {"a": 3.761, "b": 6.138, "c": 6.958}, "sites": [["Ca", "2a", 0.25, 0.25, 0.0894], ["La", "2b", 0.25, 0.75, 0.4228]], "relaxed_in": "r²SCAN", "starting_structure": "a calculated one from the Alexandria database"}, "ground_state": {"method": "r²SCAN", "program": "dft", "energy_above_hull_meV_per_atom": 28, "magnetic_order": "antiferromagnetic"}, "notes_on_the_results": {"notes": ["The plasma frequency is 1.71 eV along a, 1.35 along b and 1.31 along c, with a root mean square of 1.47. On their own k-mesh, these sums have 0.79 states per eV and atom at the Fermi level.", "The resistivity times λ is 41.3 × 10⁻¹⁶ Ω m² along a, 55.9 along c and 65.0 along b, with a harmonic mean of 52.2.", "The remaining notes are on the crystal's structure and ground state.", "Another structure of this formula, one from Alexandria in space group P4/nmm, lies 13 meV per atom below the crystal.", "In its magnetic order, a distortion strains the crystal by up to 0.4% and shifts atoms by up to 0.02 Å, which is averaged out in the structure that is given."]}, "run_times": {"this_property": ["r²SCAN single point with band energies, 8 runs (8 atoms, 672 k-points, spin-polarised): from 68 s (bands at 320 k-points) to 2.2 min (bands at 662 k-points) on 16 vCPUs (Intel Xeon), summing to 14 min.", "BoltzTraP2, band interpolation and Boltzmann transport, 4 runs (8 atoms, 16 bands): from 3 s (72 irreducible k-points) to 11 s (1,324 irreducible k-points) on 4 vCPUs (AMD EPYC), summing to 21 s.", "Together these used 3.8 vCPU-hours."]}}